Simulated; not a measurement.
{"formula": "Nb2WAu", "space_group": "Cmmm", "property": "electric field gradients and quadrupole couplings", "method": {"name": "r²SCAN", "program": "dft", "known_error": "These runs use's own PAW data, which differ from the ground state's."}, "notes": ["The gradients are for atoms at rest. Vzz is the tensor's principal value of largest size. A coupling is the size of eQVzz/h, for the isotope's tabulated quadrupole moment Q (Stone, IAEA, INDC(NDS)-0833, 2021).", "Spin–orbit coupling is left out, which can move the gradients at and beside W and Au. In our tests it moved some heavy elements' by next to nothing, and Bi's in Bi₂Se₃ by over half.", "We haven't compared a gradient at W with measurement, so the known error doesn't cover it."], "caution": "Some of these results are doubtful; see the notes after them.", "structure": {"cell": {"a": 3.335, "b": 4.42, "c": 9.284}, "sites": [["Nb", "4k", 0, 0, 0.2463], ["W", "2b", 0.5, 0, 0], ["Au", "2c", 0.5, 0, 0.5]], "relaxed_in": "r²SCAN", "starting_structure": "a calculated one from the Alexandria database"}, "values": {"sites": {"Nb": {"Vzz_1e21_V_per_m2": 5.81, "asymmetry": 0.42, "isotope": "93Nb", "quadrupole_coupling_size_MHz": 45.0, "highest_NQR_line_MHz": 7.39}, "W": {"Vzz_1e21_V_per_m2": 7.26, "asymmetry": 1.0}, "Au": {"Vzz_1e21_V_per_m2": 14.4, "asymmetry": 0.83, "Vzz_axis": "along a", "isotope": "197Au", "quadrupole_coupling_size_MHz": 191, "highest_NQR_line_MHz": 106}}}, "ground_state": {"method": "r²SCAN", "program": "dft", "energy_above_hull_meV_per_atom": 54, "magnetic_order": "none"}, "notes_on_the_results": {"notes": ["By Löwdin's projections in the DFT code, Au's d orbitals hold 9.58 electrons, and dxy + dx²−y² − (dxz + dyz)/2 − dz² is −0.03, with z along the axis of Vzz. These counts move charge from anions to cations, so they compare only between sites with like neighbours, and to about 0.03 electron. A positive imbalance makes Vzz more positive, but uneven p orbitals, which aren't counted, often outweigh it.", "The gradient at Au is less sure than the known error says. Those of linear gold(I) were 11 to 38% too small, and those of square-planar gold(III) up to 1.9 mm/s off, most of all where the measured one is near zero.", "At Nb and W, a coarser mesh of k-points may change the gradient by up to a quarter, or by 0.04 × 10²¹ V/m² where it is small.", "Where the asymmetry is near 1, Vzz's sign and axis say little."]}, "run_times": {"this_property": ["r²SCAN single point with electric field gradients (4 atoms, 14,700 k-points): 2.0 min on 4 vCPUs (Intel Xeon).", "r²SCAN single point with electric field gradients on a coarser k-mesh as a check (4 atoms, 5,760 k-points): 45 s on 4 vCPUs (Intel Xeon).", "r²SCAN single point (4 atoms, 3,200 k-points): 59 s on 4 vCPUs (Intel Xeon).", "Together these used 15 vCPU-minutes."]}}